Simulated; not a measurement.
{"formula": "ScRu2Ge", "space_group": "P4/mmm", "property": "electric field gradients and quadrupole couplings", "method": {"name": "r²SCAN", "program": "dft", "known_error": "In our tests on 74 crystals, 83 quadrupole couplings of various elements lay typically 10% from the measured ones, and within 25% four times in five, though small ones can be far off."}, "notes": ["The gradients are for atoms at rest. Vzz is the tensor's principal value of largest size. A coupling is the size of eQVzz/h, for the isotope's tabulated quadrupole moment Q (Stone, IAEA, INDC(NDS)-0833, 2021)."], "caution": "Some of these results are doubtful; see the notes after them.", "values": {"sites": {"Sc": {"Vzz_1e21_V_per_m2": -0.3, "asymmetry": 0.0, "Vzz_axis": "along c", "isotope": "45Sc", "quadrupole_coupling_size_MHz": 1.61, "highest_NQR_line_MHz": 0.346}, "Ru": {"Vzz_1e21_V_per_m2": -4.17, "asymmetry": 0.93, "isotope": "101Ru", "quadrupole_coupling_size_MHz": 46.3, "highest_NQR_line_MHz": 12.4}, "Ge": {"Vzz_1e21_V_per_m2": 6.63, "asymmetry": 0.0, "isotope": "73Ge", "quadrupole_coupling_size_MHz": 31.4, "highest_NQR_line_MHz": 5.24}}}, "structure": {"cell": {"a": 4.3, "c": 3.153}, "sites": [["Sc", "1a", 0, 0, 0], ["Ru", "2e", 0, 0.5, 0.5], ["Ge", "1c", 0.5, 0.5, 0]], "relaxed_in": "r²SCAN", "starting_structure": "a calculated one from the Alexandria database"}, "ground_state": {"method": "r²SCAN", "program": "dft", "energy_above_hull_meV_per_atom": 62, "magnetic_order": "none"}, "notes_on_the_results": {"notes": ["At Sc, a coarser mesh of k-points changes the gradient by 13%.", "At Ru and Ge, a coarser mesh of k-points may change the gradient by up to a quarter, or by 0.04 × 10²¹ V/m² where it is small.", "Where the asymmetry is near 1, Vzz's sign and axis say little."]}, "run_times": {"this_property": ["r²SCAN single point with electric field gradients (4 atoms, 16,900 k-points): 14 s on 16 vCPUs (AMD EPYC).", "r²SCAN single point with electric field gradients (4 atoms, 6,656 k-points): 23 s on 4 vCPUs (AMD EPYC).", "Together these used 5.3 vCPU-minutes."]}}